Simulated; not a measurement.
{"formula": "V4GaAl", "space_group": "Cmmm", "property": "magnetic ground state among collinear orders", "method": {"name": "r²SCAN", "program": "dft", "known_error": "On metals of V to Ni other than oxides and halides in our tests, it told rightly whether a magnet has a net moment or is an antiferromagnet in 82 of 96, made strong magnets' net moments 14% too large on average, and gave moments to 13 of 22 that have no magnetic order. Its competing phases and elements may have used any of our builds. Put on one zero, their energies agreed within 0.13 meV per atom in nine of ten, but about one magnetic run in fifty ended in another state."}, "notes": ["The moments are spins alone, and a site's is that within a sphere whose radius is about 0.4 of its atom's shortest bond.", "A label such as V1 counts that element's sites, in the structure's order.", "Plain r²SCAN's moments in the antiferromagnetic metals that we tested were about right where the measured ones are large, but 1 to 2 μB too high where those are about 2 μB or less. Plain r²SCAN also gives moments, small or large, to many metals that have no magnetic order."], "caution": "Some of these results are doubtful; see the notes after them.", "structure": {"cell": {"a": 4.421, "b": 8.585, "c": 4.437}, "sites": [["V", "4i", 0, 0.3222, 0], ["V", "4j", 0, 0.1798, 0.5], ["Ga", "2a", 0, 0, 0], ["Al", "2c", 0.5, 0, 0.5]], "relaxed_in": "r²SCAN", "starting_structure": "a calculated one from the Alexandria database"}, "values": {"magnetic_order": "antiferromagnetic", "kind_of_order_is_decided_in_this_method": true, "net_moment_μB_per_formula_unit": 0.0, "site_moments_μB": {"V1": [0.87, -0.87], "V2": [0.94, -0.94]}, "list_of_orders": [{"order": "the ground state's order (spins opposed in all of the V2–V2 pairs at 2.49 Å, half of the V1–V2 pairs at 2.50 Å, all of the V1–V1 pairs at 2.50 Å and all at 3.10 Å)", "energy_meV_per_magnetic_atom": -5.9}, {"order": "spins opposed in all of the V2–V2 pairs at 2.49 Å (0.7 μB on only half of the V)", "energy_meV_per_magnetic_atom": -3.4}, {"order": "spins opposed in all of the V2–V2 pairs at 2.49 Å, all of the V1–V2 pairs at 2.50 Å, all of the V1–V1 pairs at 2.50 Å and all at 3.10 Å (0.6 μB on V)", "energy_meV_per_magnetic_atom": -3.0}, {"order": "no moments", "energy_meV_per_magnetic_atom": 0}]}, "ground_state": {"method": "r²SCAN", "program": "dft", "energy_above_hull_meV_per_atom": 53}, "notes_on_the_results": {"notes": ["By their coarse meshes of k-points, the list's energies can be several meV off.", "Spins are opposed in all of the V2–V2 pairs at 2.52 Å and in half of the V1–V2 pairs at 2.53 Å. DFT often gives a metal weak moments that the real one lacks, so this one's may not be real.", "This is the lowest state found from 28 collinear starts. The list's distances and energies, per V, are from rougher runs with fewer k-points, on the structure relaxed from parallel spins. With the two compared states relaxed and with the full k-points, this state lies 9.7 meV per V below the state without moments. The list leaves out further states, from −2.1 up.", "In its magnetic order, a distortion shifts atoms by up to 0.01 Å, which is averaged out in the structure that is given."]}}